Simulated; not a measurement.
{"series": "Fluorite oxides with 6 La on cation sites and 3 anion vacancies, in a cell of 32 formula units, stress-free", "what_changes": "the host", "about": "These values are gathered from the members' own records, and the series may have further members that aren't given here. A pair of members is compared in the methods that have both. The methods disagree on it if two put it in opposite orders, each by more than any stated margin, and it's otherwise too close to tell if one is within that margin. Signs are counted likewise. A percentage is null where the mean size is within the margin. Agreement between methods doesn't show that they're right.", "quantities": [{"quantity": "the monoclinic (P2₁/c) phase's energy over the polar phase's, in meV per formula unit", "methods_and_checks": ["DFT, from structures that the learned potential PET-MAD proposed. Each semilocal functional has its own relaxations, and any other method is a single point on those of r²SCAN+rVV10. The nearest checks against measurements follow, for r²SCAN+rVV10. The tetragonal phase's energy over the monoclinic's at 0 K, against the heats of that change in hot HfO2 and ZrO2: 28% too high on 2 values (mark 30%); the change is 98% off. This missed our marks. Whether the dopants with which one lab found a high remanent polarisation (Y, La, Sr, Ba, Nd, Sm and Er) favour polar over monoclinic HfO2, at 6.25%, more than those with a low one (Al, Ga, In, Mg, Co and Ni): 42 of 42 pairs go the right way. This met our marks. The order within either group wasn't tested. Which way HfO2's phases move with more Y, Sr, Ba, Mg or Ce, against experiment: 5 of 6 go the right way. This met our marks. The wrong one is Mg's."], "members": [{"member": "Hf0.5Zr0.5O2", "note": "Its own record lists a doubt. The cell that is listed as the polar phase is strongly distorted, and lies 26% of the way to another variant of itself.", "r²SCAN+rVV10": 29.2, "r²SCAN": 11.5, "PBEsol": 13.2, "LDA": 31.8, "HSE06": -0.4}, {"member": "HfO2", "note": "Its own record lists a doubt. The cell that is listed as the polar phase is strongly distorted, and lies 28% of the way to another variant of itself.", "r²SCAN+rVV10": 16.2, "r²SCAN": 0.8, "PBEsol": 4.3, "LDA": 21.7, "HSE06": -7.5}, {"member": "ZrO2", "note": "No value, as the polar phase distorted past our own limits for counting it as that phase, or changed its variant."}], "agreement": {"margin": 2.0, "all methods": {"on_each_member's_sign": {"agree": 0, "disagree": 1, "too_close_to_tell": 1}, "on_each_pair's_order": {"agree": 1, "disagree": 0}}, "r²SCAN against r²SCAN+rVV10": {"on_each_member's_sign": {"agree": 1, "disagree": 0, "too_close_to_tell": 1}, "on_each_pair's_order": {"agree": 1, "disagree": 0}, "mean_difference": -16.5, "mean_absolute_difference_as_percent_of_the_mean_size": 72.9, "mean_absolute_difference_in_changes_between_members_as_percent_of_their_mean_size": 17.7}, "PBEsol against r²SCAN+rVV10": {"on_each_member's_sign": {"agree": 2, "disagree": 0}, "on_each_pair's_order": {"agree": 1, "disagree": 0}, "mean_difference": -13.9, "mean_absolute_difference_as_percent_of_the_mean_size": 61.5, "mean_absolute_difference_in_changes_between_members_as_percent_of_their_mean_size": 31.5}, "LDA against r²SCAN+rVV10": {"on_each_member's_sign": {"agree": 2, "disagree": 0}, "on_each_pair's_order": {"agree": 1, "disagree": 0}, "mean_difference": 4.05, "mean_absolute_difference_as_percent_of_the_mean_size": 17.8, "mean_absolute_difference_in_changes_between_members_as_percent_of_their_mean_size": 22.3}, "HSE06 against r²SCAN+rVV10": {"on_each_member's_sign": {"agree": 0, "disagree": 1, "too_close_to_tell": 1}, "on_each_pair's_order": {"agree": 1, "disagree": 0}, "mean_difference": -26.6, "mean_absolute_difference_as_percent_of_the_mean_size": 117.4, "mean_absolute_difference_in_changes_between_members_as_percent_of_their_mean_size": 45.4}}}, {"quantity": "the tetragonal (P4₂/nmc) phase's energy over the polar phase's, in meV per formula unit", "methods_and_checks": ["DFT, from structures that the learned potential PET-MAD proposed. Each semilocal functional has its own relaxations, and any other method is a single point on those of r²SCAN+rVV10. The nearest checks against measurements follow, for r²SCAN+rVV10. The tetragonal phase's energy over the monoclinic's at 0 K, against the heats of that change in hot HfO2 and ZrO2: 28% too high on 2 values (mark 30%); the change is 98% off. This missed our marks. Whether the dopants with which one lab found a high remanent polarisation (Y, La, Sr, Ba, Nd, Sm and Er) favour polar over monoclinic HfO2, at 6.25%, more than those with a low one (Al, Ga, In, Mg, Co and Ni): 42 of 42 pairs go the right way. This met our marks. The order within either group wasn't tested. Which way HfO2's phases move with more Y, Sr, Ba, Mg or Ce, against experiment: 5 of 6 go the right way. This met our marks. The wrong one is Mg's."], "members": [{"member": "Hf0.5Zr0.5O2", "note": "In r²SCAN+rVV10 the tetragonal cell is nearer to the cubic phase than to the tetragonal one. Its own record lists a doubt. The cell that is listed as the polar phase is strongly distorted, and lies 26% of the way to another variant of itself. The cell that is listed as tetragonal is so only on average. It has distorted with the cell's own period, and only 25% of the Hf and Zr that could have eight bonds keep them. An undistorted tetragonal phase would lie higher. In r²SCAN, the tetragonal phase distorted past our own limits for counting it as that phase.", "r²SCAN+rVV10": -74.4, "PBEsol": -69.5, "LDA": -79.9, "HSE06": -70.3}, {"member": "HfO2", "note": "Its own record lists a doubt. The cell that is listed as the polar phase is strongly distorted, and lies 28% of the way to another variant of itself. The cell that is listed as tetragonal is so only on average. It has distorted with the cell's own period, and only 12% of the Hf and Zr that could have eight bonds keep them. An undistorted tetragonal phase would lie higher.", "r²SCAN+rVV10": -47.0, "r²SCAN": -44.3, "PBEsol": -43.4, "LDA": -48.6, "HSE06": -45.8}, {"member": "ZrO2", "note": "No value, as the polar phase distorted past our own limits for counting it as that phase, or changed its variant."}], "agreement": {"margin": 2.0, "all methods": {"on_each_member's_sign": {"agree": 2, "disagree": 0}, "on_each_pair's_order": {"agree": 1, "disagree": 0}}, "PBEsol against r²SCAN+rVV10": {"on_each_member's_sign": {"agree": 2, "disagree": 0}, "on_each_pair's_order": {"agree": 1, "disagree": 0}, "mean_difference": 4.25, "mean_absolute_difference_as_percent_of_the_mean_size": 7.0, "mean_absolute_difference_in_changes_between_members_as_percent_of_their_mean_size": 4.7}, "LDA against r²SCAN+rVV10": {"on_each_member's_sign": {"agree": 2, "disagree": 0}, "on_each_pair's_order": {"agree": 1, "disagree": 0}, "mean_difference": -3.55, "mean_absolute_difference_as_percent_of_the_mean_size": 5.8, "mean_absolute_difference_in_changes_between_members_as_percent_of_their_mean_size": 14.2}, "HSE06 against r²SCAN+rVV10": {"on_each_member's_sign": {"agree": 2, "disagree": 0}, "on_each_pair's_order": {"agree": 1, "disagree": 0}, "mean_difference": 2.65, "mean_absolute_difference_as_percent_of_the_mean_size": 4.4, "mean_absolute_difference_in_changes_between_members_as_percent_of_their_mean_size": 10.6}}}, {"quantity": "the polar phase's gap, in eV", "methods_and_checks": ["DFT, from structures that the learned potential PET-MAD proposed. Each semilocal functional has its own relaxations, and any other method is a single point on those of r²SCAN+rVV10. The gap counts a defect's level. The nearest checks against measurements follow. The HSE06 gap, against a film of Hf0.5Zr0.5O2: 6% too high on 1 value (mark 10%). This met our marks."], "members": [{"member": "Hf0.5Zr0.5O2", "note": "Its own record lists a doubt. The cell that is listed as the polar phase is strongly distorted, and lies 26% of the way to another variant of itself.", "r²SCAN+rVV10": 4.08, "r²SCAN": 4.22, "PBEsol": 3.74, "LDA": 3.71, "HSE06": 5.19}, {"member": "HfO2", "note": "Its own record lists a doubt. The cell that is listed as the polar phase is strongly distorted, and lies 28% of the way to another variant of itself.", "r²SCAN+rVV10": 4.06, "r²SCAN": 4.14, "PBEsol": 3.68, "LDA": 3.61, "HSE06": 5.23}, {"member": "ZrO2", "note": "No value, as the polar phase distorted past our own limits for counting it as that phase, or changed its variant."}], "agreement": {"margin": 0.03, "all methods": {"on_each_member's_sign": {"agree": 2, "disagree": 0}, "on_each_pair's_order": {"agree": 0, "disagree": 1}}, "r²SCAN against r²SCAN+rVV10": {"on_each_member's_sign": {"agree": 2, "disagree": 0}, "on_each_pair's_order": {"agree": 0, "disagree": 0, "too_close_to_tell": 1}, "mean_difference": 0.11, "mean_absolute_difference_as_percent_of_the_mean_size": 2.7, "mean_absolute_difference_in_changes_between_members_as_percent_of_their_mean_size": null}, "PBEsol against r²SCAN+rVV10": {"on_each_member's_sign": {"agree": 2, "disagree": 0}, "on_each_pair's_order": {"agree": 0, "disagree": 0, "too_close_to_tell": 1}, "mean_difference": -0.36, "mean_absolute_difference_as_percent_of_the_mean_size": 8.8, "mean_absolute_difference_in_changes_between_members_as_percent_of_their_mean_size": null}, "LDA against r²SCAN+rVV10": {"on_each_member's_sign": {"agree": 2, "disagree": 0}, "on_each_pair's_order": {"agree": 0, "disagree": 0, "too_close_to_tell": 1}, "mean_difference": -0.41, "mean_absolute_difference_as_percent_of_the_mean_size": 10.1, "mean_absolute_difference_in_changes_between_members_as_percent_of_their_mean_size": null}, "HSE06 against r²SCAN+rVV10": {"on_each_member's_sign": {"agree": 2, "disagree": 0}, "on_each_pair's_order": {"agree": 0, "disagree": 0, "too_close_to_tell": 1}, "mean_difference": 1.14, "mean_absolute_difference_as_percent_of_the_mean_size": 28.0, "mean_absolute_difference_in_changes_between_members_as_percent_of_their_mean_size": null}}}]}